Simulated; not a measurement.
{"formula": "NaCaPuBr6", "space_group": "P-31c", "property": "effective masses", "method": {"name": "r²SCAN+rVV10 without spin–orbit coupling or phonons, as the bare bands' conductivity masses, averaged over each edge's carriers at 300 K", "program": "The DFT code and BoltzTraP2 26.3.1"}, "notes": ["A carrier's mass is the harmonic mean over directions.", "The distance to the next band is the least at one k-point, among the states within 0.1 eV of the edge.", "The masses are averaged over magnetic domains.", "A density-of-states mass is that of one band with both spins which would hold as many carriers.", "The moments are held in their order, which a real crystal may have lost at 300 K. Another order, even of nearly the same energy, can halve or double a heavy mass.", "Values are capped at 50 mₑ. A heavier mass is only rough, and the interpolation's noise can make it far too light.", "In reality an actinide's 5f bands are much changed by spin–orbit coupling and by correlation, which are left out, so the figures for any edge that is made of them are only a rough guide.", "The remaining notes are on the crystal's structure and ground state.", "A partly filled 5f shell has several states in r²SCAN, and a calculation can end in one that is up to 0.1 eV per atom above the lowest, with another gap and another ranking of the magnetic orders.", "r²SCAN puts the filled 5f levels of plutonium too high and the empty ones too low, so the real gap may be much wider than r²SCAN's, as it was by 1.5 to 2 eV in our tests of three dioxides.", "With spin–orbit coupling a gap in r²SCAN+rVV10 is usually too narrow, so it needn't be nearer the real one than the gap without.", "r²SCAN+rVV10 can choose the wrong magnetic order, or give one to a crystal that really has none."], "caution": "Some of these results are doubtful; see the notes after them.", "structure": {"cell": {"a": 7.295, "c": 12.773}, "sites": [["Na", "2b", 0, 0, 0], ["Ca", "2c", "1/3", "2/3", 0.25], ["Pu", "2d", "2/3", "1/3", 0.25], ["Br", "12i", 0.0004, 0.3449, 0.6248]], "relaxed_in": "r²SCAN+rVV10", "starting_structure": "a calculated one from the Alexandria database"}, "values": {"electron_mass_mₑ": "over 50", "electron_masses_by_direction_mₑ": {"in the ab plane": "over 50", "along c": "over 50"}, "electron_density_of_states_mass_mₑ": 19, "effective_density_of_conduction_states_at_300_K_per_cm3": 2.2e+21, "conduction_bottom_at": "M", "distance_to_the_next_conduction_band_of_its_spin_eV": 0.0, "distance_to_the_conduction_bottom_of_the_other_spin_eV": 1.67, "hole_mass_mₑ": "over 50", "hole_masses_by_direction_mₑ": {"in the ab plane": "over 50", "along c": "over 50"}, "hole_density_of_states_mass_mₑ": 24, "effective_density_of_valence_states_at_300_K_per_cm3": 2.9e+21, "valence_top_at": "L", "distance_to_the_next_valence_band_of_its_spin_eV": 0.0, "distance_to_the_valence_top_of_the_other_spin_eV": 1.6}, "ground_state": {"method": "r²SCAN+rVV10", "program": "dft", "energy_above_hull_meV_per_atom": 21, "magnetic_order": "ferromagnetic", "kind_of_order_is_decided_in_this_method": false}, "notes_on_the_results": {"notes": ["Electrons, whose edge lies at M: 93 mₑ in the ab plane and 220 along c, with a harmonic mean of 120. Their density-of-states mass, that of one band with both spins which would hold as many carriers as all their valleys do, is 19.5 mₑ. At the edge's own wavevector, the next band of its spin lies 0.01 eV higher. Among the states within 0.1 eV of the edge, that vertical distance falls to zero. The other spin's edge lies about 1.67 eV higher.", "The valence band comes within 0.02 eV of its top at M too.", "Holes, whose edge lies at L: 2400 mₑ in the ab plane and 5100 along c, with a harmonic mean of 2900. Their band comes within 0.02 eV of that edge at M, where the gap counts as direct. Their density-of-states mass, that of one band with both spins which would hold as many carriers as all their valleys do, is 23.6 mₑ. Two bands of one spin meet at the edge, to within 5 meV. The other spin's edge lies about 1.60 eV lower.", "HSE06 puts the conduction bottom at L, so the electrons' masses may differ from these.", "HSE06 puts the valence top at Γ, so the holes' masses may differ from these.", "The gap of these bands, 1.10 eV, is well under HSE06's, 3.46, so their edges may be other states than the real ones, or have other shapes.", "The interpolation failed our checks on a uniform k-mesh of 108 points, so these masses are from one of 256, with any finer points near the band edges.", "The remaining notes are on the crystal's structure and ground state.", "The ground state's moments on plutonium are the spins alone, without the orbital moments that spin–orbit coupling brings. The real moments on plutonium, and their order, may be quite different, or they may vanish.", "The magnetic order is undecided, since the lowest states are too close to rank with confidence. The spins lie 7.3 Å or more apart and hardly couple, so they would be paramagnetic at all but the lowest temperatures.", "A distortion to a lower symmetry strains the crystal by up to 0.5%, which is averaged out in the structure that is given."], "on_the_method": {"known_error": "We have no test on magnets or on bands as narrow as its electrons' and holes', whose masses depend strongly on the functional, and whose real carriers often hop as small polarons."}}, "run_times": {"this_property": ["r²SCAN+rVV10 single point with band energies, 9 runs (18 atoms, 60 k-points, spin-polarised): from 93 s (bands at 34 k-points) to 6.8 min (bands at 320 k-points) on 16 vCPUs (Intel Xeon), summing to 32 min.", "BoltzTraP2, band interpolation and Boltzmann transport, 2 runs (18 atoms, 10 bands): 3 s (34 irreducible k-points) and 5 s (123 irreducible k-points) on 4 vCPUs (AMD EPYC).", "Together these used 8.5 vCPU-hours."]}}